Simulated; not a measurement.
{"material": "amorphous SiO₂/largely crystalline HfO₂ with an oxide layer of B", "family": "dipole layers between amorphous silica and largely crystalline hafnia", "design": {"dopant": "B", "codopant": null, "share": 50}, "added_cations_1e14_per_cm2": {"B": 7.26}, "method": "Learned potentials made this structure. NEP89 quenched the two films, and PET-MAD relaxed them, and then, with every mass set to 25 u, melted the middle of the stack at 5000 K, held it at 3200 K for 4.5 ps, cooled it to 1400 K in 9 ps and then to 100 K, and relaxed it. r²SCAN at 500 eV (PAW, Γ point, dipole correction) then relaxed it for up to 12 steps, towards 0.12 eV/Å. Atoms tagged 0 stayed where the potentials put them, and those tagged 2 moved as one body. A threshold shift is the vacuum step of a blank, which is the same stack with a layer of HfO₂, less this stack's.", "check_against_measurements": "This method missed its check: for six elements, differences between mean shifts were 0.32 V off, where 0.25 was allowed and predicting no change gives 0.44. That supports a large change's direction, and not its size. The other quantities are unchecked. No measured shift was compared for B.", "limits": "There is no silicon channel, gate metal or fixed charge, and the layer was put at the interface by hand. The potentials have no explicit long-range electrostatics. PET-MAD's energies favour large dipoles more than r²SCAN's do, so it probably exaggerates differences between layers. The slab's free faces can set its gap.", "note": "This is one small glass. Its step scatters by about 0.8 V from glass to glass, so only the mean of many is a prediction. A state's shares are as the DFT code divides it among the atoms, and another division would give other shares.", "caution": "Some of these results are doubtful; see the notes after them.", "zero_of_the_shifts": "The blank only adds HfO₂ to HfO₂, which should shift nothing, yet its vacuum step lies 0.26 ± 0.05 V from that of the stack with no layer, for an unknown cause. So the zero of these shifts is unsure by about that much, and those from the blank were mostly more negative than the measured ones. This layer's mean shift is negative from the blank and positive from the stack with no layer, so the calculation doesn't show which way it moves a threshold.", "threshold_shift_of_all_cells_V": {"mean": -0.07, "standard_error": 0.08, "cells": 127, "mean_from_the_stack_with_no_layer": 0.189}, "r2SCAN": {"vacuum_step_hafnia_less_silica_eV": -0.764, "slab_gap_eV": 3.735, "highest_filled_state_shares": {"O": 0.96, "Si": 0.0, "Hf": 0.04, "B": 0.0}, "lowest_empty_state_shares": {"O": 0.4, "Si": 0.0, "Hf": 0.58, "B": 0.02}, "threshold_shift_V": -0.651, "largest_force_left_eV_per_angstrom": 0.117, "dopants": {"B": {"effective_coordination_number": 2.96, "oxygen_bond_angstrom": 1.37, "share_of_its_oxygens_on_Si": 0.18, "share_of_its_oxygens_on_Hf": 0.73}}, "Si_O_Si_bridges": 45, "oxygens_on_one_Si": 6, "O_O_bonds": 0}, "structure_from_the_learned_potentials": {"cell_angstrom": [10.5, 10.5, 29.0], "elements": "O O O O O Si Si O Si Si Si O Si Si O O O Si O Si Si O O Si Si Si O O O O O Si O O O O O O O O Si O O O Si O O O O O O O O Si O O O Si Si O Si Si Si O Si O Si O O O O O Hf O O O Hf O Hf O O O O O O O Hf O O O Hf Hf O O O O Hf O O O O O O Hf Hf O Hf O Hf O O Hf O O Hf Hf O O Hf O Hf O Hf O Hf O Hf O O Hf O Hf O O Hf O O O O O O O Hf Hf O B B O O B B O B O B O O B O O B O O O", "tags": "10101100000011110010110100110001001100111010000101011100101101001011011021122222121211221221222121211111111222211122211221121112221212122121121111111111111111111111", "positions_angstrom": [[9.832, 7.236, 10.704], [6.463, 9.793, 5.42], [8.45, 5.661, 12.383], [7.145, 3.904, 5.801], [5.855, 5.063, 12.596], [9.3, 0.745, 9.156], [5.062, 9.721, 6.258], [4.737, 3.018, 6.344], [2.286, 0.317, 6.338], [1.471, 7.931, 7.607], [6.609, 5.971, 8.693], [3.157, 4.156, 8.074], [2.176, 5.676, 11.833], [9.713, 5.756, 11.381], [1.235, 8.182, 9.2], [3.199, 4.694, 12.567], [5.326, 6.929, 8.319], [5.747, 4.28, 6.536], [2.481, 7.197, 12.246], [3.699, 2.698, 7.534], [0.15, 8.599, 10.328], [4.884, 3.07, 11.289], [3.79, 0.089, 5.702], [4.658, 3.979, 12.619], [8.681, 3.822, 6.369], [6.807, 9.943, 8.687], [9.729, 9.842, 9.846], [4.668, 8.882, 12.16], [4.597, 8.189, 6.148], [6.177, 4.528, 8.087], [0.676, 4.201, 8.713], [4.046, 2.099, 10.3], [8.748, 3.639, 7.989], [8.982, 10.395, 5.481], [0.598, 5.351, 12.134], [6.762, 6.08, 10.32], [1.889, 9.407, 7.049], [8.011, 6.479, 7.973], [9.8, 2.109, 9.888], [7.673, 0.775, 9.082], [2.165, 4.142, 9.347], [4.516, 2.015, 8.753], [4.616, 3.178, 14.016], [9.978, 0.842, 7.697], [9.97, 1.032, 6.081], [5.452, 10.163, 7.797], [8.366, 7.775, 5.658], [2.529, 2.772, 10.208], [2.732, 6.909, 7.354], [0.861, 9.157, 11.673], [0.962, 0.732, 5.474], [2.641, 9.452, 13.629], [4.281, 0.595, 10.86], [1.632, 8.43, 12.878], [9.45, 2.54, 5.722], [2.49, 1.681, 7.211], [7.187, 8.006, 15.092], [7.912, 9.303, 5.999], [5.432, 10.054, 11.356], [6.283, 9.396, 10.129], [9.066, 6.73, 6.713], [6.928, 6.062, 11.947], [4.341, 6.862, 7.009], [4.889, 5.607, 6.104], [4.198, 9.012, 13.701], [9.337, 5.275, 6.031], [9.761, 3.597, 9.227], [10.37, 3.384, 15.973], [0.046, 7.358, 7.043], [2.401, 5.464, 10.237], [9.27, 4.647, 10.313], [7.828, 9.237, 7.633], [9.552, 9.374, 22.04], [6.706, 6.934, 17.417], [2.535, 5.282, 15.351], [0.165, 0.624, 21.76], [6.883, 7.623, 23.131], [5.732, 2.374, 23.57], [4.292, 2.372, 22.05], [2.924, 9.365, 23.513], [9.586, 9.705, 19.875], [0.48, 5.874, 23.576], [1.972, 2.42, 15.5], [5.732, 5.877, 23.57], [4.138, 7.044, 17.244], [9.581, 2.409, 19.959], [6.884, 4.124, 23.136], [2.923, 5.868, 23.524], [10.158, 9.297, 16.533], [0.165, 4.122, 21.764], [9.549, 2.374, 22.043], [5.502, 8.304, 16.29], [2.887, 0.622, 21.565], [5.412, 4.122, 21.754], [2.924, 2.364, 23.529], [1.458, 10.317, 17.906], [9.551, 5.874, 22.039], [1.745, 2.187, 18.95], [0.48, 2.371, 23.58], [10.464, 1.191, 15.1], [4.064, 2.479, 19.772], [1.713, 8.196, 16.834], [8.1, 2.458, 16.183], [3.554, 3.595, 15.649], [2.281, 6.322, 16.938], [4.165, 5.527, 19.82], [8.9, 0.417, 15.99], [5.414, 7.62, 21.745], [4.295, 5.87, 22.05], [2.89, 7.61, 21.564], [8.171, 2.378, 23.508], [8.602, 7.679, 16.849], [4.83, 9.756, 17.585], [4.424, 1.952, 17.032], [1.632, 7.619, 23.149], [1.63, 4.119, 23.156], [8.14, 4.124, 21.551], [9.572, 5.51, 19.861], [5.248, 5.562, 18.092], [8.14, 0.628, 21.551], [6.881, 0.624, 23.134], [7.696, 9.519, 17.245], [3.407, 1.008, 18.543], [8.171, 9.374, 23.501], [2.715, 4.04, 19.524], [1.196, 5.548, 18.688], [7.771, 10.361, 19.19], [2.888, 4.112, 21.572], [0.481, 9.372, 23.577], [4.297, 9.37, 22.042], [4.014, 9.903, 19.722], [1.632, 0.62, 23.152], [8.938, 8.146, 13.536], [0.168, 7.624, 21.755], [8.389, 3.92, 19.474], [5.732, 9.374, 23.563], [8.172, 5.878, 23.503], [9.337, 0.931, 17.927], [8.142, 7.622, 21.548], [6.89, 1.577, 18.813], [3.33, 4.515, 17.664], [5.41, 0.624, 21.748], [0.218, 0.8, 19.284], [6.307, 2.699, 17.276], [0.702, 7.776, 14.017], [5.058, 9.506, 18.941], [9.138, 3.362, 16.537], [5.228, 10.095, 14.466], [6.5, 4.11, 18.824], [9.908, 7.546, 14.315], [7.613, 7.859, 13.789], [6.418, 0.26, 12.472], [0.628, 2.316, 15.47], [9.912, 7.045, 18.162], [0.956, 9.27, 17.068], [6.24, 9.137, 19.477], [4.368, 7.801, 14.744], [6.389, 0.12, 13.839], [8.872, 4.202, 17.561], [6.788, 7.477, 12.772], [10.418, 6.052, 18.9], [9.572, 6.78, 15.385], [5.496, 4.347, 16.446], [7.448, 0.36, 14.626]]}, "structure_after_r2SCAN": {"cell_angstrom": [10.5, 10.5, 29.0], "elements": "O O O O O Si Si O Si Si Si O Si Si O O O Si O Si Si O O Si Si Si O O O O O Si O O O O O O O O Si O O O Si O O O O O O O O Si O O O Si Si O Si Si Si O Si O Si O O O O O Hf O O O Hf O Hf O O O O O O O Hf O O O Hf Hf O O O O Hf O O O O O O Hf Hf O Hf O Hf O O Hf O O Hf Hf O O Hf O Hf O Hf O Hf O Hf O O Hf O Hf O O Hf O O O O O O O Hf Hf O B B O O B B O B O B O O B O O B O O O", "tags": "10101100000011110010110100110001001100111010000101011100101101001011011021122222121211221221222121211111111222211122211221121112221212122121121111111111111111111111", "positions_angstrom": [[9.769, 7.255, 10.702], [6.463, 9.793, 5.42], [8.382, 5.624, 12.369], [7.145, 3.904, 5.801], [5.744, 5.085, 12.507], [9.293, 0.754, 9.157], [5.062, 9.721, 6.258], [4.737, 3.018, 6.344], [2.286, 0.317, 6.338], [1.471, 7.931, 7.607], [6.609, 5.971, 8.693], [3.157, 4.156, 8.074], [2.128, 5.649, 11.851], [9.65, 5.773, 11.374], [1.211, 8.171, 9.199], [3.094, 4.619, 12.618], [5.326, 6.929, 8.319], [5.747, 4.28, 6.536], [2.463, 7.165, 12.256], [3.699, 2.698, 7.534], [0.123, 8.596, 10.322], [4.785, 2.981, 11.345], [3.79, 0.089, 5.702], [4.594, 3.958, 12.63], [8.681, 3.822, 6.369], [6.807, 9.943, 8.687], [9.718, 9.852, 9.844], [4.638, 8.856, 12.102], [4.597, 8.189, 6.148], [6.177, 4.528, 8.087], [0.676, 4.201, 8.713], [3.984, 2.055, 10.285], [8.748, 3.639, 7.989], [8.982, 10.395, 5.481], [0.54, 5.375, 12.116], [6.755, 6.099, 10.308], [1.889, 9.407, 7.049], [8.011, 6.479, 7.973], [9.793, 2.118, 9.888], [7.663, 0.778, 9.087], [2.159, 4.128, 9.341], [4.516, 2.015, 8.753], [4.619, 3.256, 14.075], [9.978, 0.842, 7.697], [9.97, 1.032, 6.081], [5.452, 10.163, 7.797], [8.366, 7.775, 5.658], [2.479, 2.732, 10.167], [2.732, 6.909, 7.354], [0.849, 9.134, 11.662], [0.962, 0.732, 5.474], [2.628, 9.459, 13.581], [4.169, 0.519, 10.764], [1.617, 8.411, 12.872], [9.45, 2.54, 5.722], [2.49, 1.681, 7.211], [7.156, 8.11, 15.054], [7.912, 9.303, 5.999], [5.355, 10.023, 11.261], [6.26, 9.351, 10.089], [9.066, 6.73, 6.713], [6.873, 6.067, 11.935], [4.341, 6.862, 7.009], [4.889, 5.607, 6.104], [4.191, 9.046, 13.643], [9.337, 5.275, 6.031], [9.756, 3.604, 9.227], [10.176, 3.575, 16.071], [0.046, 7.358, 7.043], [2.407, 5.423, 10.264], [9.248, 4.668, 10.288], [7.828, 9.237, 7.633], [9.233, 9.536, 21.902], [6.56, 7.213, 17.431], [2.43, 5.585, 15.274], [-0.154, 0.786, 21.623], [6.564, 7.786, 22.993], [5.413, 2.536, 23.433], [3.974, 2.534, 21.913], [2.605, 9.528, 23.375], [9.31, 9.924, 19.722], [0.161, 6.036, 23.438], [1.842, 2.72, 15.615], [5.414, 6.039, 23.433], [3.962, 7.384, 17.222], [9.345, 2.551, 19.835], [6.565, 4.287, 22.998], [2.604, 6.031, 23.386], [9.981, 9.491, 16.432], [-0.154, 4.284, 21.626], [9.23, 2.536, 21.905], [5.452, 8.564, 16.277], [2.568, 0.784, 21.428], [5.093, 4.284, 21.617], [2.604, 2.526, 23.392], [1.266, 10.544, 17.768], [9.232, 6.036, 21.901], [1.507, 2.42, 18.764], [0.161, 2.533, 23.442], [10.401, 1.435, 15.077], [3.8, 2.658, 19.646], [1.548, 8.438, 16.701], [7.919, 2.578, 15.913], [3.435, 3.896, 15.586], [2.122, 6.586, 16.874], [3.862, 5.763, 19.741], [8.785, 0.61, 15.829], [5.095, 7.782, 21.607], [3.976, 6.032, 21.912], [2.571, 7.772, 21.427], [7.852, 2.54, 23.37], [8.481, 7.907, 16.829], [4.656, 10.102, 17.432], [4.345, 2.302, 16.943], [1.313, 7.781, 23.012], [1.311, 4.281, 23.018], [7.821, 4.286, 21.414], [9.307, 5.58, 19.689], [5.034, 5.882, 18.07], [7.821, 0.79, 21.413], [6.562, 0.787, 22.996], [7.469, 9.766, 17.096], [3.2, 1.27, 18.317], [7.852, 9.537, 23.363], [2.463, 4.24, 19.392], [0.969, 5.728, 18.577], [7.58, 10.707, 19.054], [2.568, 4.274, 21.434], [0.162, 9.534, 23.44], [3.978, 9.532, 21.904], [3.73, 10.156, 19.534], [1.313, 0.782, 23.014], [8.914, 8.09, 13.504], [-0.151, 7.787, 21.618], [8.049, 4.002, 19.368], [5.413, 9.536, 23.426], [7.853, 6.04, 23.365], [9.181, 1.124, 17.781], [7.823, 7.784, 21.411], [6.908, 2.059, 18.69], [3.171, 4.784, 17.573], [5.091, 0.786, 21.611], [0.035, 1.003, 19.179], [6.207, 3.112, 17.095], [0.676, 7.791, 14.014], [4.828, 9.834, 18.8], [8.867, 3.5, 16.405], [5.206, 10.19, 14.339], [6.181, 4.407, 18.788], [9.881, 7.574, 14.341], [7.582, 7.874, 13.774], [6.327, 0.318, 12.306], [0.501, 2.558, 15.544], [9.726, 7.31, 18.211], [0.787, 9.496, 16.953], [6.013, 9.527, 19.362], [4.409, 7.888, 14.719], [6.352, 0.189, 13.668], [8.315, 4.308, 17.358], [6.747, 7.471, 12.767], [10.189, 6.216, 18.831], [9.551, 6.905, 15.475], [5.342, 4.742, 16.349], [7.458, 0.41, 14.376]]}, "notes_on_the_results": {"known_limit": "The melt's height was fixed by an assumed volume for each oxide, mostly near its crystal's, so the added thickness largely repeats that input, and says little about which volumes suit a glass. Also, the blank's own HfO₂ opens about two Si–O–Si bridges a cell, and leaves about four more oxygens on one Si, so a gain in bridges against the blank needn't mean that a layer makes any. "}, "run_times": ["melt and quench of 2 cells with the learned potential PET-MAD, 64 runs (164 atoms): 2,351 to 4,803 s each on 4 vCPUs (AMD EPYC, Intel Xeon).", "r²SCAN relaxation, 128 runs (164 atoms): 96 to 655 s each on 16 vCPUs (AMD EPYC, Intel Xeon).", "HSE06 single point, 4 runs (164 atoms): 414 to 902 s each on 16 vCPUs (AMD EPYC, Intel Xeon)."]}